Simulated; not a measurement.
{"formula": "KNa2BN2", "space_group": "I4/mmm", "property": "lattice thermal conductivity", "of": {"temperature_K": 600}, "method": {"name": "the phonons' Boltzmann equation with three-phonon, four-phonon and isotope scattering, and wave-like tunnelling between branches, on forces from r²SCAN", "program": "The DFT code, phono3py 4.13 and FourPhonon 1.3, with our own scripts for the force constants", "known_error": "In our tests near 300 K, some in PBEsol, crystals that were too anharmonic for this method or had imaginary modes came out at 0.3 to 4 times the measured value."}, "notes": ["The crystal is taken as perfectly ordered, and any mixing of its elements on one kind of site, as in a solid solution, would usually lower the conductivity, and greatly if their masses differ widely.", "Wavevectors q are in the reciprocal axes of the conventional cell.", "The remaining notes are on the crystal's structure and ground state.", "The gap in r²SCAN is typically 20 to 30% too narrow, by our tests."], "caution": "Some of these results are doubtful; see the notes after them.", "values": {"conductivity_W_per_m_K": null}, "structure": {"cell": {"a": 4.206, "c": 10.272}, "sites": [["K", "2a", 0, 0, 0], ["Na", "4d", 0, 0.5, 0.25], ["B", "2b", 0, 0, 0.5], ["N", "4e", 0, 0, 0.3691]], "relaxed_in": "r²SCAN", "starting_structure": "a calculated one from the Materials Project"}, "ground_state": {"method": "r²SCAN", "program": "dft", "energy_above_hull_meV_per_atom": 0, "magnetic_order": "none"}, "notes_on_the_results": {"notes": ["The conductivity isn't settled, since the calculation gives its phonons a mean width of 10.2% of their frequencies, which is too wide for the method, whose limit is 8%. That width may be the method's error, since the crystal has stiff bonds, with phonons up to 1765 cm⁻¹, and where such bonds swing, as in a molecular ion, this method can overstate four-phonon scattering. Without four-phonon scattering, whose calculated rates are unsure once they are so high, the mean width would be 3.8%. The fitted force constants give no imaginary phonon.", "The solution itself came to 1.50 W/(m K), as a mean over directions. That and the figures below may be far off, and count as no values. In our tests, crystals that were too anharmonic mostly came out at 0.4 to 0.9 times their measured conductivities, but CuI at 4 times. The force constants were fitted to the forces in 108 randomly displaced supercells, with Born charges found by perturbation theory with r²SCAN.", "By direction, the solution came to 1.55 W/(m K) in the plane of a and b, and 1.41 along c.", "The heat capacity is 2.48 MJ/(m³ K). In displacements as large as classical thermal motion's, the cubic forces are 28% of the harmonic ones. The strongest bonds set that figure, which says little of a loosely held atom. Over all the modes, most of which carry little heat, the phonons' widths are on average 10.2% of their frequencies, and would be 3.8% without four-phonon scattering. Four-phonon collisions make 46% of the scattering of those that carry the heat.", "Half of the heat is carried by phonons below 105 cm⁻¹, and nine tenths below 231, in a spectrum that reaches 1765 and whose widest gap runs from 1058 to 1681. Half is carried by free paths of over 1.5 nm, in modes that hold 4.8% of the heat capacity. Half is carried by phonons that are faster than 2.9 km/s, and half by those that live longer than 0.56 ps. These medians follow whichever modes still carry the heat, so more scattering can raise them.", "By frequency, in steps of 50 cm⁻¹ from zero, the shares of the heat are 23, 24, 16, 17, 12 and 4%, with 3% above 300. By branch, counted from the lowest at each wavevector, the first 6 carry 11, 17, 23, 6, 7 and 10%, and the other 12 together 25%.", "These are the 8 modes with the largest shares of the heat on this mesh of 2,250 wavevectors, each with its number of equivalent wavevectors, its frequency, speed and lifetime, and their joint share: branch 3 at q = (1/15, 0, 0), ×4, 32 cm⁻¹, 6.0 km/s, 8.0 ps, 3.7%; branch 3 at q = (1/15, 1/15, 0), ×4, 45 cm⁻¹, 5.8 km/s, 6.1 ps, 2.4%; branch 3 at q = (0, 0, 1/5), ×2, 38 cm⁻¹, 5.6 km/s, 8.3 ps, 2.2%; branch 3 at q = (1/15, 0, 1/5), ×8, 43 cm⁻¹, 4.9 km/s, 3.1 ps, 1.9%; branch 3 at q = (1/15, 1/15, 1/5), ×8, 50 cm⁻¹, 5.0 km/s, 3.0 ps, 1.6%; branch 3 at q = (2/15, 1/15, 1/5), ×16, 72 cm⁻¹, 5.2 km/s, 1.2 ps, 1.2%; branch 3 at q = (2/15, 1/15, 0), ×8, 70 cm⁻¹, 5.6 km/s, 2.0 ps, 1.2%; branch 2 at q = (1/15, 1/15, 0), ×4, 28 cm⁻¹, 3.6 km/s, 5.7 ps, 0.9%. The modes nearest Γ also stand for the longer waves that the mesh misses, so their shares, and those of the lowest frequencies, depend on the mesh. The four-phonon rates are sampled at random, so the lifetime and share of a mode that is scattered mostly that way can be far off.", "It would be the same with one isotope of each element, and 1% lower by relaxation times, which treat every collision as resisting the flow. Tunnelling between modes gives 29% of it, or 0.44 W/(m K), which is left out of the shares of the heat above. Our own correction for the longest sound waves, which phono3py's mesh samples poorly, gives 4% of the conductivity. In grains of 100 nm, whose walls scatter every phonon, it is 1.44 W/(m K), or 96% as much. Of the heat in those grains, tunnelling aside, half is carried below 112 cm⁻¹ and nine tenths below 235, and the lowest three branches carry 49%. With the bulk crystal's tunnelling, the conductivity within such a grain is 1.48 W/(m K) along a, 1.48 along b and 1.35 along c. Tunnelling isn't calculated again for the mean values with one isotope of each element and in grains, but is held at 0.44 W/(m K). No value is given without four-phonon scattering, since it came out over three times as high or unphysical, as can happen where a mode has almost no three-phonon decay on the mesh.", "By the fitted force constants, the lowest optical mode at Γ is 90 cm⁻¹, moving the atoms mostly along c, with 62% of its kinetic energy on K and 24% on N; and the lowest mode of the waves that double the cell, at the zone-boundary point q = (0, 0, 1), is 26 cm⁻¹, moving the atoms mostly perpendicular to c, with 55% of its kinetic energy on Na and 45% on N. Under 40 cm⁻¹ the fit can be off by tens of cm⁻¹, and can hide a weak instability.", "At 600 K its phonons are strongly damped. Heat then also shifts their frequencies, which is left out, and can change the value by a third or more. The widths and the four-phonon share may be too high, and the conductivity too low, since the crystal has stiff bonds, with phonons up to 1765 cm⁻¹, and where such bonds swing, as in a molecular ion, this method can overstate four-phonon scattering.", "In its harmonic spectrum, by frozen waves, a mode at Γ or on the zone's boundary is too soft, beside the calculation's noise, to be sure of its frequency or that it's real."]}, "run_times": {"this_property": ["Drawing of randomly displaced supercells: 1 s on 4 vCPUs (AMD EPYC).", "r²SCAN single point, 112 runs: from 5 s (18 atoms, 2×2×2 k-mesh) to 14 s (30 atoms, 2×2×2 k-mesh) on 4 vCPUs (AMD EPYC), summing to 16 min.", "r²SCAN DFPT permittivity and Born charges with their ground state (6 atoms, 200 k-points, further k-points of its own for the field's response): 12 s on 4 vCPUs (AMD EPYC).", "phono3py and FourPhonon, phonon Boltzmann transport with three-phonon scattering and randomly sampled four-phonon processes, after a fit of force constants to given forces (6 atoms, 2,250 three-phonon q-points): 3.5 min on 16 vCPUs (AMD EPYC).", "Together these used 2.0 vCPU-hours."]}}